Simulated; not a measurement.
{"formula": "BaC2", "space_group": "I4/mmm", "property": "effective masses", "method": {"name": "r²SCAN without spin–orbit coupling or phonons, as the bare bands' conductivity masses, averaged over each edge's carriers at 300 K", "program": "The DFT code and BoltzTraP2 26.3.1", "known_error": "In our tests against HSE06 with spin–orbit coupling, r²SCAN's mean masses were 8% off for the electrons of 12 semiconductors and 13% off for the holes of nine, which were mostly too light."}, "notes": ["A carrier's mass is the harmonic mean over directions.", "The distance to the next band is the least at one k-point, among the states within 0.1 eV of the edge.", "Coordinates of k are in the reciprocal axes of the conventional cell.", "The remaining notes are on the crystal's structure and ground state.", "A real form can lie above another if it is made at high pressure or temperature. DFT can also misrank two forms, as r²SCAN puts rutile above anatase, and hcp Co above bcc.", "The gap in r²SCAN is typically 20 to 30% too narrow, by our tests."], "values": {"electron_mass_mₑ": 0.51, "electron_masses_by_direction_mₑ": {"in the ab plane": 0.6, "along c": 0.39}, "electron_density_of_states_mass_mₑ": 0.93, "effective_density_of_conduction_states_at_300_K_per_cm3": 2.2e+19, "conduction_bottom_at": "zone-boundary point k = (0.5, 0.5, 0)", "distance_to_the_next_conduction_band_eV": 3.76, "hole_mass_mₑ": 1.5, "hole_masses_by_direction_mₑ": {"in the ab plane": 17, "along c": 0.54}, "hole_density_of_states_mass_mₑ": 20, "effective_density_of_valence_states_at_300_K_per_cm3": 2.3e+21, "valence_top_at": "near k = (0.3, 0.03, 0.58)", "distance_to_the_next_valence_band_eV": 0.82}, "structure": {"cell": {"a": 4.378, "c": 7.243}, "sites": [["Ba", "2a", 0, 0, 0], ["C", "4e", 0, 0, 0.4134]], "relaxed_in": "r²SCAN", "starting_structure": "a calculated one from the Materials Project"}, "ground_state": {"method": "r²SCAN", "program": "dft", "energy_above_hull_meV_per_atom": 51, "magnetic_order": "none"}, "notes_on_the_results": {"notes": ["The remaining notes are on the crystal's structure and ground state.", "Another structure of this formula, one from the Materials Project in space group C2/c, lies 6 meV per atom below the crystal."]}, "run_times": {"this_property": ["r²SCAN single point with band energies, 7 runs (3 atoms, 128 k-points): from 4 s (bands at 55 k-points) to 9 s (bands at 320 k-points) on 4 vCPUs (AMD EPYC), summing to 45 s.", "BoltzTraP2, band interpolation and Boltzmann transport (3 atoms, 2 bands, 643 irreducible k-points): 54 s on 4 vCPUs (AMD EPYC).", "Together these used 6.6 vCPU-minutes."]}}